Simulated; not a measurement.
{"formula": "MnFeRh14", "space_group": "P4/mmm", "property": "orbital make-up of the electronic states", "method": {"name": "r²SCAN, with Löwdin's projections of the states", "program": "our DFT code", "known_error": "In our tests on 61 crystals, our DFT code and VASP agreed within 0.05 eV on a centre and 1 point on a share nine times in ten, but another choice of orbitals often changes a share by 10 to 60% of itself, and typically moves a centre by 0.1 eV, or by 0.3 for an early metal's d and 0.7 for a metal's p."}, "notes": ["Our DFT code projects the states on free atoms' orbitals, made orthogonal by Löwdin's method, and our own script averages over energy, so counts and shares are approximate.", "A shell's centre is the mean energy of the middle 80% of its filled states, over all its element's atoms, and its marks are the means around their 10% and 90% points. Its count includes its share of the bonds, so a formally empty shell has one too.", "Energies are from the Fermi level, and states are counted down to −12 eV. A shell may have gaps between its marks, so its centre is a mean and needn't be a level. Weight in a distant band can pull a mark far out, and the centre too.", "Densities of states are of both spins, and are converged to about 5%, except beside narrow peaks and in dips. Those at the Fermi level are averaged over about 0.1 eV, so beside a steep edge they take in its tail.", "The rest of the states lies in shells that aren't named, such as most elements' outer s, or in no orbital, as between the atoms. Most metals' empty p shells aren't projected on, so their neighbours' counts and shares take in part of that weight.", "The remaining notes are on the crystal's structure and ground state.", "r²SCAN puts the magnetic metals Cr, Fe and Co too low in energy beside many of their compounds, so one that has been made can seem unstable, most of all where that element is among its competing phases.", "r²SCAN can give a metal moments that are too large, or that the real one lacks, and can choose the wrong order."], "values": {"filled_shells": {"Mn 3d": {"electrons_per_atom": 5.5, "centre_eV": -2.81, "lower_mark_eV": -4.9, "upper_mark_eV": -0.8}, "Fe 3d": {"electrons_per_atom": 6.4, "centre_eV": -3.72, "lower_mark_eV": -5.5, "upper_mark_eV": -1.1}, "Rh 4d": {"electrons_per_atom": 8.2, "centre_eV": -3.03, "lower_mark_eV": -5.4, "upper_mark_eV": -0.7}}, "states_at_the_fermi_level_per_eV_per_atom": 1.13, "mean_states_per_eV_per_atom_in_ranges_from_the_fermi_level": {"−1.5 to 0 eV": 1.32, "−0.3 to 0 eV": 1.16, "0 to 0.3 eV": 1.26, "0 to 1.5 eV": 0.99}, "shares_at_the_fermi_level_percent": {"Rh 4d": 88, "Fe 3d": 3, "Mn 3d": 3, "the rest": 6}, "states_at_the_fermi_level_per_eV_per_atom_of_its_element": {"Mn 3d": 0.52, "Fe 3d": 0.61, "Rh 4d": 1.14}}, "structure": {"cell": {"a": 5.364, "c": 7.599}, "sites": [["Mn", "1a", 0, 0, 0], ["Fe", "1c", 0.5, 0.5, 0], ["Rh", "1b", 0, 0, 0.5], ["Rh", "1d", 0.5, 0.5, 0.5], ["Rh", "2e", 0, 0.5, 0.5], ["Rh", "2f", 0, 0.5, 0], ["Rh", "8r", 0.2509, 0.2509, 0.2502]], "relaxed_in": "r²SCAN", "starting_structure": "a calculated one from the Alexandria database"}, "ground_state": {"method": "r²SCAN", "program": "our DFT code", "energy_above_hull_meV_per_atom": 23, "magnetic_order": "antiferromagnetic"}, "notes_on_the_results": {"notes": ["Within 1.5 eV of the Fermi level the density of states, per eV and atom and averaged over about 0.1 eV, is highest (1.65) at −1.10 eV. Within 1.5 eV of the Fermi level it is lowest (0.40) at the upper end of that range."]}, "run_times": {"this_property": ["Our DFT code, r²SCAN single point with density of states (32 atoms, 6×6×6 k-mesh, 10×10×10 k-mesh for the density of states, spin-polarised): 7.5 min on 16 vCPUs (Intel Xeon)."]}}